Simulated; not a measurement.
{"formula": "HoB2", "space_group": "P6/mmm", "property": "relaxed structure and ground state", "method": {"name": "r²SCAN", "program": "our DFT code", "in_general": "The crystal is relaxed with density functional theory in our DFT code, a plane-wave PAW code, using r²SCAN, a meta-GGA functional, with spin. DFT starts from a learned potential's guess (PET-MAD or PET-OMat) where that lies near the starting structure, and from the starting structure too where the guess goes far. A few collinear magnetic orders are tried wherever a moment survives, and the relaxation keeps the starting symmetry unless such an order lowers it. All this is at 0 K, for perfectly ordered crystals, without zero-point energy, spin–orbit coupling, a Hubbard U or long-range dispersion forces.", "caveats": ["Holding 4f in the core leaves false steps in formation energy. Beyond La's own error against measurement, our sesquioxides in plain r²SCAN are bound too weakly by 0.4 eV for each Pr, 0.25 for Nd and 0.1 for Sm, and too strongly by up to 0.1 for Tb to Er and 0.2 for Tm.", "The steps are smaller in alloys. The energy above competing phases mostly cancels these steps. A frozen 4f shell overstates the lanthanides' contraction. In our r²SCAN tests against measured cells, insulators' volumes were typically 2% too large with Pr or Nd and 1 to 2% too small with Dy to Tm, against 0.5% too large with Y, La or Lu.", "Our PAW files hold the 4f electrons of Ho in the core, as those of a trivalent ion, so its 4f moments and levels are left out unless a method treats that shell by name."]}, "notes": ["Ho is calculated as trivalent, with its 4f electrons held in the core, so their moment and levels are left out. Its PAW file is pslibrary's, regenerated by Quantum ESPRESSO 7.5's atomic code with an added f projector that was set by agreement with VASP.", "Holding 4f in the core leaves false steps in formation energy. Beyond La's own error against measurement, our sesquioxides in plain r²SCAN are bound too weakly by 0.4 eV for each Pr, 0.25 for Nd and 0.1 for Sm, and too strongly by up to 0.1 for Tb to Er and 0.2 for Tm. Gd's and Lu's, with 4f in the valence, are 0.15 and 0.2 too weak on that scale. The steps are smaller in alloys. The energy above competing phases mostly cancels these steps. A frozen 4f shell overstates the lanthanides' contraction. In our r²SCAN tests against measured cells, insulators' volumes were typically 2% too large with Pr or Nd and 1 to 2% too small with Dy to Tm, against 0.5% too large with Y, La or Lu."], "structure": {"cell": {"a": 3.278, "c": 3.828}, "sites": [["Ho", "1a", 0, 0, 0], ["B", "2d", "1/3", "2/3", 0.5]], "relaxed_in": "r²SCAN", "starting_structure": "a measured one from the Crystallography Open Database", "before_relaxation": {"space_group": "P6/mmm", "cell": {"a": 3.281, "c": 3.813}, "sites": [["Ho", "1a", 0, 0, 0], ["B", "2d", "1/3", "2/3", 0.5]]}}, "values": {"volume_Å3_per_atom": 11.88, "density_g_per_cm3": 8.69, "band_gap_eV": 0.0, "magnetic_order_without_4f_moments": "none"}, "measured": ["Measured at an unlisted temperature: a = 3.281 Å and c = 3.813 Å (Institute of Physics, Conference Series 37, 255, 1978; COD 1510717). The relaxed volume is 0.2% larger."], "notes_on_the_results": {"notes": ["Relaxed HoB₂: space group P6/mmm, 3 atoms in the primitive cell, 11.88 Å³ per atom, 8.69 g/cm³", "Neighbours: Ho has 12 B at 2.69 Å and 6 Ho at 3.28 Å. B has 3 B at 1.89 Å and 6 Ho at 2.69 Å.", "Formation energy: −0.687 eV per atom, from hcp Ho (space group P6_3/mmc) and α-rhombohedral B (space group R-3m).", "Magnetism: no moments. No lower state came from starting with parallel spins. Ho's 4f moment is left out, since its 4f electrons are held in the core.", "Band gap (r²SCAN): none, so it is a metal. The density of states at the Fermi level, averaged over about 0.1 eV, is 0.28 per eV per atom."]}, "run_times": {"this_calculation": ["Our DFT code, r²SCAN single point, 4 runs (3 atoms): from 3 s (294 k-points, spin-polarised) to 3 s (1,089 k-points, spin-polarised, light settings) on 4 vCPUs (AMD EPYC), summing to 12 s.", "Our DFT code, r²SCAN relaxation, 2 runs (3 atoms): 4 s (1,440 k-points, 6 steps) and 9 s (6,800 k-points, 7 steps) on 4 vCPUs (AMD EPYC).", "Our DFT code, r²SCAN single point with band energies (3 atoms, 1,440 k-points, bands at 414 k-points): 3 s on 4 vCPUs (AMD EPYC).", "Together these used 1.9 vCPU-minutes."]}}